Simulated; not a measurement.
{"formula": "Sr2LaPaP4", "space_group": "P2/m", "property": "orbital make-up of the electronic states", "method": {"name": "r²SCAN+rVV10, with Löwdin's projections of the states", "program": "our DFT code", "known_error": "In our tests on 61 crystals, our DFT code and VASP agreed within 0.05 eV on a centre and 1 point on a share nine times in ten, but another choice of orbitals often changes a share by 10 to 60% of itself, and typically moves a centre by 0.1 eV, or by 0.3 for an early metal's d and 0.7 for a metal's p."}, "notes": ["Our DFT code projects the states on free atoms' orbitals, made orthogonal by Löwdin's method, and our own script averages over energy, so counts and shares are approximate.", "A shell's centre is the mean energy of the middle 80% of its filled states, over all its element's atoms, and its marks are the means around their 10% and 90% points. Its count includes its share of the bonds, so a formally empty shell has one too.", "In reality the 5f states of Pa are much changed by spin–orbit coupling and by correlation, which are left out, so their figures are only a rough guide.", "The shares of the highest filled and the lowest empty state are means over any states that are degenerate with them. Those within 0.3 eV can differ, since a flatter band nearby can outweigh that state.", "The rest of the states lies in shells that aren't named, such as most elements' outer s, or in no orbital, as between the atoms. Most metals' empty p shells aren't projected on, so their neighbours' counts and shares take in part of that weight.", "The empty d shell of Sr is projected on for the shares, and not for the counts.", "The d shells of Sr, La and Pa are wide enough to take in part of the neighbours' states, so their weight in the filled states can be too high.", "The f shell of La is empty in the free atom, so its count is mixed in from other states, and its weight in the filled states depends much on the projection.", "The remaining notes are on the crystal's structure and ground state.", "Few compounds of Pa have been made, so a missing competing phase is likelier than usual."], "caution": "The crystal's structure or ground state is in some doubt; see the notes after the results.", "structure": {"cell": {"a": 7.333, "b": 4.234, "c": 7.359, "beta": 109.23}, "sites": [["Sr", "1a", 0, 0, 0], ["Sr", "1e", 0.5, 0.5, 0], ["La", "1f", 0, 0.5, 0.5], ["Pa", "1g", 0.5, 0, 0.5], ["P", "2m", 0.2624, 0, 0.7228], ["P", "2n", 0.2766, 0.5, 0.2822]], "relaxed_in": "r²SCAN+rVV10", "starting_structure": "a calculated one from the Alexandria database"}, "values": {"filled_shells": {"La 5d": {"electrons_per_atom": 2.0, "centre_eV": null, "lower_mark_eV": null, "upper_mark_eV": -0.9}, "La 4f": {"electrons_per_atom": 0.2, "centre_eV": -1.05, "lower_mark_eV": -4.5, "upper_mark_eV": -0.4}, "Pa 6d": {"electrons_per_atom": 2.9, "centre_eV": null, "lower_mark_eV": null, "upper_mark_eV": -1.3}, "Pa 5f": {"electrons_per_atom": 1.6, "centre_eV": -1.02, "lower_mark_eV": -2.7, "upper_mark_eV": -0.5}, "P 3p": {"electrons_per_atom": 4.1, "centre_eV": -1.55, "lower_mark_eV": -2.8, "upper_mark_eV": -0.6}}, "shares_within_0.3_eV_of_the_valence_band_top_percent": {"P 3p": 72, "Pa 5f": 8, "Sr 4d": 8, "La 4f": 5, "La 5d": 2, "Pa 6d": 2, "the rest": 3}, "shares_within_0.3_eV_of_the_conduction_band_bottom_percent": {"Sr 4d": 35, "Pa 6d": 22, "La 5d": 17, "Pa 5f": 16, "P 3p": 5, "La 4f": 1, "the rest": 4}, "shares_of_the_highest_filled_state_percent": {"P 3p": 79, "Sr 4d": 10, "La 4f": 7, "Pa 6d": 1, "the rest": 3}, "shares_of_the_lowest_empty_state_percent": {"Sr 4d": 42, "Pa 6d": 33, "La 5d": 18, "P 3p": 3, "the rest": 4}}, "ground_state": {"method": "r²SCAN+rVV10", "program": "our DFT code", "energy_above_hull_meV_per_atom": 17, "magnetic_order": "none"}, "notes_on_the_results": {"notes": ["Part of La 5d lies far down, among the s bands, which pull its lower mark down to −8.9 eV, and can pull its centre too, which comes out at −2.44 eV, so neither is given as a value.", "Part of Pa 6d lies far down, among the s bands, which pull its lower mark down to −9.1 eV, and can pull its centre too, which comes out at −3.18 eV, so neither is given as a value.", "Energies are from the valence-band top, and states are counted down to −12 eV, or −17 for La 5d, Pa 6d and P 3p. A shell may have gaps between its marks, so its centre is a mean and needn't be a level. Weight in a distant band can pull a mark far out, and the centre too.", "The remaining notes are on the crystal's structure and ground state.", "At its size, the gap in r²SCAN+rVV10 is typically 20 to 40% too narrow, by our tests, and can be under half the real one."]}, "run_times": {"this_property": ["Our DFT code, r²SCAN+rVV10 single point with density of states, 2 runs (8 atoms, 175 k-points, 832-point k-mesh for the density of states): 20 to 29 s each on 16 vCPUs (Intel Xeon).", "Of these, the runs added for the analysis of the shells (methods run: r²SCAN+rVV10) used 5.3 vCPU-minutes.", "Of these, the runs added for the analysis of the band edges (methods run: r²SCAN+rVV10) used 7.7 vCPU-minutes.", "A calculation may also rest on runs that weren't added for it."]}}